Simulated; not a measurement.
{"material": "A free film of monoclinic (P2₁/c) Hf0.5Zr0.5O2 with (110) faces, 8 layers of cations thick, at its crystal's own lattice, with 4 × (H2O taken up) on each face of the cell", "series": ["A free film of monoclinic (P2₁/c) Hf0.5Zr0.5O2 with (110) faces, 8 layers of cations thick, at its crystal's own lattice, with both faces ended alike. What changes is the ending.", "A free film of a compound in the phase monoclinic (P2₁/c) with (110) faces, 8 layers of cations thick, at its crystal's own lattice, with 4 × (H2O taken up) on each face of the cell. What changes is the compound.", "A free film of Hf0.5Zr0.5O2 with faces that come from the fluorite cube's {110}, 8 layers of cations thick, at its crystal's own lattice, with 4 × (H2O taken up) on each face of the cell. What changes is the phase and its face.", "A free film of monoclinic (P2₁/c) Hf0.5Zr0.5O2 with (110) faces, 8 layers of cations thick, at its crystal's own lattice, with n × (H2O taken up) on each face of the cell. What changes is the number n."], "method": "Plane-wave PAW DFT in VASP 6.6.1, with static nuclei and a 600 eV cutoff, on a neutral periodic film of Zr8Hf8O40H16 with 14 Å of vacuum and a dipole correction. It was cut from the crystal's r²SCAN+rVV10 structure (indexed on a cell of 5.109, 5.208 and 5.269 Å at 90.0°, 99.2° and 90.0°), with a face of 5.269 × 7.295 Å at 96.4°. Hf and Zr fill alternate planes, which cross the film. Energies are on a 2×1 k-mesh that is shifted off Γ. Levels are on a 2×2 one with Γ, which can miss a band's edge, and so are HSE06's energies, as differences from r²SCAN+rVV10's. One-shot HSE06 is HSE06's energy and levels on r²SCAN+rVV10's orbitals, without self-consistency. There is no vibrational energy, substrate or electrode. The learned potential PET-MAD, with an electrostatic term of ours, relaxed 1795 arrangements of a face on 1 cut of the crystal, with the inside held, and then 48 whole films. With its steps, r²SCAN+rVV10 relaxed 3 structures, and this is the lowest that keeps the phase. The others ended +0.07 and +0.12 eV from it. No larger cell was searched, and no other phase unless the film fell into it. Every atom was free, with no symmetry. The other functionals' values are single points on that structure and on its crystal's. By our own marks, a film keeps its phase if at most a twentieth of its middle layers' bonds break, as few are new, and as vectors they lie within 0.42 Å of the crystal's on average. A bond that moves by over 1.2 Å counts as broken.", "known_errors": ["r²SCAN+rVV10's adsorption energies of water, with no vibrations, against 10 heats measured on oxides' powders: 39% off on average (our mark is 25%), and 10 are too large in size; the changes between them are 59% off (mark 50%), and 26 of 33 go the right way. This missed our marks.", "r²SCAN+rVV10's adsorption energies of water and ammonia, with no vibrations, against 6 from thermal desorption off single faces of TiO2 and MgO: 24% off on average (our mark is 25%), and 5 are too large in size; the changes between them are 40% off (mark 50%), and 6 of 6 go the right way. This met our marks.", "r²SCAN+rVV10's surface energies with water, against 7 measured on powders: 62% off on average (our mark is 25%), and 0 are too large in size; the changes between them are 92% off (mark 50%), and 13 of 17 go the right way. This missed our marks.", "The crystals' ionisation energies in HSE06, one-shot or self-consistent, against 9 from photoemission on oxides and GaN: 7% off on average (our mark is 10%), and 3 are too large in size; the changes between them are 71% off (mark 50%), and 24 of 27 go the right way. This missed our marks.", "A search with twice the effort, from another seed, found a lower form, by over 0.02 J/m², in 3 of 34 films with an ending or moved ions that keep their phase. The largest gain was 0.09 J/m², or 8% of their mean surface energy.", "The records give the forms so found, but a film with no such start may have missed as much.", "With hydrogen on the faces, the levels depend on which of several nearly tied arrangements is lowest. In 33 of our first 94 watered films with several forms, those within 0.1 eV of each other differed by over 0.5 eV in the vacuum's step, and by up to 1.9 eV, or 30% of an ionisation energy.", "In PBEsol, Quantum ESPRESSO's energies for each area differ from VASP's by 1.1% on average, in 82 of our bare films.", "On average over the 306 of our bare Hf0.5Zr0.5O2 films that had both, one-shot HSE06 differs from self-consistent HSE06 by 0.2% in the energy for each area, +0.05 eV (+0.6%) in the ionisation energy and +0.13 eV (+2.4%) in the gap."], "doubts": ["Some of these results are doubtful; see the notes after them."], "thickness_at_the_crystal's_density_nm": 1.45, "r²SCAN+rVV10_phase": "Of the 78 bonds that its middle has as cut, it has broken 0, and it has made 0 new. As vectors they lie 0.03 Å from the crystal's. The coordination there is 6.7. So it keeps its phase.", "energies": {"about": "The film's energy over that of its crystal and the gases, for the area of its two faces, so it's their mean. The cell takes up 8 H2O, as free molecules at 0 K.", "surface_energy_J_per_m2": {"r²SCAN+rVV10": -0.648, "r²SCAN": -0.634, "PBEsol": -0.703, "LDA": -1.131, "one-shot HSE06": -0.461}, "the_compound's_usual_phase": "monoclinic (P2₁/c)", "the_film's_energy_over_that_phase's_crystal_and_the_gases_meV_per_cation": {"r²SCAN+rVV10": -192.6, "r²SCAN": -188.7, "PBEsol": -209.5, "LDA": -336.8, "one-shot HSE06": -137.4}, "its_own_crystal's_part_of_that_meV_per_cation": {"r²SCAN+rVV10": 0.4, "r²SCAN": 0.3, "PBEsol": 0.1, "LDA": 0.3, "one-shot HSE06": 0.1}, "coverage": "10.47 × (H2O taken up) per nm²", "energy_of_the_change_from_the_bare_film_eV": {"for": "each (H2O taken up)", "r²SCAN+rVV10": -1.461, "r²SCAN": -1.317, "PBEsol": -1.284, "LDA": -1.651, "one-shot HSE06": -1.135, "methods_agree_on_the_sign": "yes"}}, "r²SCAN+rVV10_stress": {"about": "The film's stress beyond its crystal's, as the mean of its two faces. It's positive where a face would shrink, and x is along the cell's first axis.", "surface_stress_N_per_m": {"xx": 0.34, "yy": 0.2, "xy": 0.51}}, "levels_eV": {"the_top's_vacuum_over_the_bottom's": {"r²SCAN+rVV10": -0.12, "r²SCAN": -0.12, "PBEsol": -0.11, "LDA": -0.09}, "about_the_edges": "Against the vacuum beside each face. The film's own edges are its last filled and first empty levels, wherever in the film they lie. The crystal's edges are those of the bulk, placed by the mean potential at the middle layers' cations, so they leave out surface states and confinement.", "the_film's_own_edges": {"r²SCAN+rVV10": {"top": {"ionisation_energy": 6.7, "electron_affinity": 2.2}, "bottom": {"ionisation_energy": 6.82, "electron_affinity": 2.32}, "gap": 4.5}, "one-shot HSE06": {"top": {"ionisation_energy": 7.44, "electron_affinity": 1.74}, "bottom": {"ionisation_energy": 7.56, "electron_affinity": 1.86}, "gap": 5.7}}, "the_crystal's_edges": {"r²SCAN+rVV10": {"top": {"ionisation_energy": 6.67, "electron_affinity": 2.35}, "bottom": {"ionisation_energy": 6.79, "electron_affinity": 2.46}, "gap": 4.32}, "one-shot HSE06": {"top": {"ionisation_energy": 7.4, "electron_affinity": 1.9}, "bottom": {"ionisation_energy": 7.52, "electron_affinity": 2.01}, "gap": 5.5}}, "change_in_the_crystal's_ionisation_energy_from_the_bare_film_as_the_faces'_mean": {"r²SCAN+rVV10": 0.6, "one-shot HSE06": 0.6, "methods_agree_on_the_sign": "yes"}}, "r²SCAN+rVV10_structure": {"about": "Coordinations are Hoppe's effective ones, with their weighted bond lengths. An anion's charge is Bader's, with its hydrogens'. A face's anions are those down to 1.2 Å under its outer layer of cations.", "space_group_within_0.05_A": "P1", "its_cut_leaves_two_like_faces": true, "the_crystal": {"coordination": 6.7, "bond_A": 2.134, "bader_charge_e": 2.66, "anions": ["4 O on 3 cations at 2.09 Å, -1.31 e", "4 O on 4 cations at 2.20 Å, -1.36 e"]}, "layers_of_cations_from_the_top": {"coordination": [6.6, 6.8, 6.7, 6.8, 6.8, 6.7, 6.8, 6.7], "bond_A": [2.13, 2.134, 2.135, 2.136, 2.135, 2.135, 2.132, 2.132], "bader_charge_e": [2.68, 2.67, 2.66, 2.67, 2.67, 2.67, 2.67, 2.68]}, "spacings_between_them_A": [1.546, 2.081, 1.535, 2.095, 1.535, 2.08, 1.548], "their_changes_from_the_crystal's_percent": [2.2, -1.4, 1.5, -0.8, 1.5, -1.5, 2.4], "each_face's_anions_and_any_foreign_ones_inside": {"top": ["3 O on 3 cations at 2.08 Å, -1.30 e", "2 OH on 1 cation at 2.14 Å, -0.70 e", "1 OH on 2 cations at 2.17 Å, -0.70 e", "1 OH on 3 cations at 2.25 Å, -0.70 e", "1 OH2 on 0 cations, +0.00 e", "1 OH2 on 1 cation at 2.20 Å, -0.01 e"], "bottom": ["3 O on 3 cations at 2.08 Å, -1.30 e", "2 OH on 1 cation at 2.14 Å, -0.70 e", "1 OH on 2 cations at 2.15 Å, -0.69 e", "1 OH on 3 cations at 2.26 Å, -0.70 e", "1 OH2 on 0 cations, +0.00 e", "1 OH2 on 1 cation at 2.23 Å, -0.01 e"]}, "cell_A": [[5.269, 0.0, 0.0], [-0.817, 7.249, 0.0], [0.0, 0.0, 31.6]], "fractional_positions": {"O": "0.6647 0.5784 0.7790; 0.1320 0.8248 0.7571; 0.3062 0.1864 0.7507; 0.8021 0.2180 0.7505; 0.3896 0.5170 0.7092; 0.5635 0.8940 0.7034; 0.9079 0.5353 0.6993; 0.0607 0.0169 0.6811; 0.7371 0.2440 0.6629; 0.2593 0.3474 0.6422; 0.4041 0.7402 0.6372; 0.9025 0.7351 0.6355; 0.4729 0.0386 0.5923; 0.9756 0.0516 0.5903; 0.6293 0.4344 0.5887; 0.1436 0.5351 0.5662; 0.8264 0.7688 0.5473; 0.3404 0.8629 0.5265; 0.9852 0.2491 0.5231; 0.4859 0.2574 0.5215; 0.5547 0.5557 0.4776; 0.0554 0.5655 0.4758; 0.7052 0.9526 0.4737; 0.2198 0.0501 0.4522; 0.9035 0.2842 0.4330; 0.4170 0.3803 0.4114; 0.0646 0.7628 0.4085; 0.5669 0.7744 0.4069; 0.1378 0.0790 0.3635; 0.6360 0.0725 0.3621; 0.7850 0.4699 0.3576; 0.3069 0.5742 0.3366; 0.9872 0.8019 0.3179; 0.1327 0.2800 0.3001; 0.4850 0.9169 0.2970; 0.6528 0.2938 0.2901; 0.2457 0.5979 0.2481; 0.7383 0.6318 0.2472; 0.9083 0.9946 0.2433; 0.3758 0.2334 0.2210", "H": "0.2365 0.7663 0.7770; 0.8730 0.1661 0.7752; 0.7341 0.4611 0.7749; 0.8073 0.6698 0.7714; 0.2501 0.0527 0.7561; 0.4999 0.2039 0.7511; 0.4946 0.5431 0.7355; 0.6314 0.9763 0.7258; 0.4185 0.8359 0.2742; 0.5451 0.2678 0.2640; 0.5440 0.6138 0.2467; 0.7940 0.7662 0.2426; 0.2306 0.1442 0.2287; 0.3096 0.3522 0.2245; 0.8033 0.0544 0.2238; 0.1735 0.6498 0.2234", "Hf": "0.0737 0.2905 0.7000; 0.6253 0.5022 0.6517; 0.1697 0.8052 0.5841; 0.7035 0.0221 0.5359; 0.2499 0.3221 0.4695; 0.7820 0.5353 0.4206; 0.3275 0.8404 0.3565; 0.8722 0.0530 0.3075", "Zr": "0.1668 0.7635 0.6924; 0.7119 0.9765 0.6430; 0.2575 0.2818 0.5788; 0.7900 0.4954 0.5299; 0.3359 0.7949 0.4637; 0.8701 0.0120 0.4155; 0.4147 0.3151 0.3479; 0.9686 0.5266 0.2990"}}, "notes_on_the_results": {"doubts": ["Some of its molecules are on no cation, and can turn at little cost, so its levels and the vacuum's step are those of just one of many nearly tied arrangements."]}, "run_times": ["a crystal's r²SCAN+rVV10 relaxation in VASP, with steps from PET-MAD, 2 runs (12 atoms): 255 to 263 s each on 16 vCPUs (AMD EPYC).", "a search of the faces with the learned potential PET-MAD, 5 runs (48 to 72 atoms): 259 to 1,538 s each on 16 vCPUs (AMD EPYC, Intel Xeon).", "a film's r²SCAN+rVV10 relaxation in VASP, with steps from PET-MAD, 4 runs (48 to 72 atoms): 281 to 875 s each on 16 vCPUs (AMD EPYC, Intel Xeon).", "relaxations with the learned potential PET-MAD, 2 runs (48 to 72 atoms): 29 to 49 s each on 8 vCPUs (AMD EPYC).", "a film's single points in VASP, in r²SCAN+rVV10, r²SCAN, PBEsol and the LDA, with Bader's charges by critic2, 2 runs (48 to 72 atoms): 765 to 818 s each on 16 vCPUs (AMD EPYC).", "a film's one-shot HSE06 single point in VASP, after one in r²SCAN+rVV10, 2 runs (48 to 72 atoms): 810 to 1,576 s each on 16 vCPUs (AMD EPYC).", "a crystal's single points in VASP, in r²SCAN+rVV10, r²SCAN, PBEsol and the LDA, with Bader's charges by critic2 (12 atoms): 167 s on 8 vCPUs (AMD EPYC).", "a crystal's one-shot HSE06 single point in VASP, after one in r²SCAN+rVV10, 3 runs (12 atoms): 180 to 282 s each on 8 vCPUs (AMD EPYC).", "a crystal's single points in VASP, in r²SCAN+rVV10, r²SCAN, PBEsol and the LDA, with Bader's charges by critic2, 2 runs (12 atoms): 261 to 322 s each on 16 vCPUs (AMD EPYC).", "a film's HSE06 single point in VASP, after one in r²SCAN+rVV10 (48 atoms): 5,384 s on 32 vCPUs (AMD EPYC).", "a crystal's HSE06 single point in VASP, after one in r²SCAN+rVV10 (12 atoms): 856 s on 32 vCPUs (AMD EPYC).", "a molecule's r²SCAN+rVV10 relaxation in VASP, and its single points in the other functionals (3 atoms): 457 s on 16 vCPUs (AMD EPYC)."]}